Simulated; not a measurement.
{"formula": "RhGaSn", "space_group": "F-43m", "property": "Bader charges", "method": {"name": "r²SCAN, with Bader's analysis of the density", "program": "our DFT code", "known_error": "In our tests on over 100 crystals, our DFT code's and VASP's mean charges of an element differed by 0.01 e in the median, and by about 0.3 e at most, in perchlorates, where our DFT code's match a calculation with all the electrons."}, "notes": ["A Bader charge is not an oxidation state: in a salt it's usually smaller, and in an alloy it also counts how the atoms share the space.", "Our own script averages the atoms' charges, and gives any maximum of the density on a bond between two like atoms of a non-metal or metalloid to those atoms.", "Electrons between the atoms, as in an electride, count as an atom's unless the density has a maximum there.", "The values leave out spin–orbit coupling.", "The remaining notes are on the crystal's structure and ground state.", "r²SCAN puts grey tin, the reference for Sn, about 0.1 eV per atom too far below white tin, the metal (against the real difference in Mehl et al., arXiv:2010.07168). So a metal's formation energy can be about 0.1 eV too high for each Sn atom, as our fit to measured intermetallics also finds, with a wide scatter. That changes its energy above the hull only where elemental Sn is a competing phase."], "values": {"mean_charges_e": {"Rh": -1.05, "Ga": 0.44, "Sn": 0.61}, "mean_basin_volumes_Å3": {"Rh": 20.8, "Ga": 15.8, "Sn": 20.2}}, "structure": {"cell": {"a": 6.104}, "sites": [["Rh", "4a", 0, 0, 0], ["Ga", "4c", 0.25, 0.25, 0.25], ["Sn", "4d", 0.75, 0.75, 0.75]], "relaxed_in": "r²SCAN", "starting_structure": "a calculated one from the Open Quantum Materials Database"}, "ground_state": {"method": "r²SCAN", "program": "our DFT code", "energy_above_hull_meV_per_atom": 86, "magnetic_order": "none"}, "run_times": {"this_property": ["Our DFT code, r²SCAN single point with Bader charges (3 atoms, 16×16×16 k-mesh): 12 s on 4 vCPUs (Intel Xeon)."]}}